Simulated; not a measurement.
{"formula": "Sr4Bi2N", "space_group": "Cmmm", "property": "Bader charges", "method": {"name": "r²SCAN+rVV10, with Bader's analysis of the density", "program": "our DFT code", "known_error": "In our tests on over 100 crystals, our DFT code's and VASP's mean charges of an element differed by 0.01 e in the median, and by about 0.3 e at most, in perchlorates, where our DFT code's match a calculation with all the electrons."}, "notes": ["A Bader charge is not an oxidation state: in a salt it's usually smaller, and in an alloy it also counts how the atoms share the space.", "Our own script averages the atoms' charges, and gives any maximum of the density on a bond between two like atoms of a non-metal or metalloid to those atoms.", "Electrons between the atoms, as in an electride, count as an atom's unless the density has a maximum there.", "The values leave out spin–orbit coupling."], "structure": {"cell": {"a": 5.277, "b": 16.115, "c": 5.018}, "sites": [["Sr", "2a", 0, 0, 0], ["Sr", "2c", 0.5, 0, 0.5], ["Sr", "4i", 0, 0.3385, 0], ["Bi", "4j", 0, 0.1506, 0.5], ["N", "2b", 0.5, 0, 0]], "relaxed_in": "r²SCAN+rVV10", "starting_structure": "a calculated one from the Alexandria database"}, "values": {"mean_charges_e": {"Sr": 1.34, "Bi": -1.71, "N": -1.95}, "mean_basin_volumes_Å3": {"Sr": 20.8, "Bi": 55.0, "N": 19.9}}, "ground_state": {"method": "r²SCAN+rVV10", "program": "our DFT code", "energy_above_hull_meV_per_atom": 104, "magnetic_order": "none"}, "run_times": {"this_property": ["Our DFT code, r²SCAN+rVV10 single point with Bader charges (7 atoms, 400 k-points): 45 s on 4 vCPUs (Intel Xeon)."]}}